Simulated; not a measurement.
{"material": "amorphous SiO₂/largely crystalline HfO₂ with an oxide layer of 75% Ta and 25% Sr", "family": "dipole layers between amorphous silica and largely crystalline hafnia", "design": {"dopant": "Ta", "codopant": "Sr", "share": 25}, "added_cations_1e14_per_cm2": {"Sr": 1.81, "Ta": 5.44}, "method": "Learned potentials made this structure. NEP89 quenched the two films, and PET-MAD relaxed them, and then, with every mass set to 25 u, melted the middle of the stack at 5000 K, held it at 3200 K for 4.5 ps, cooled it to 1400 K in 9 ps and then to 100 K, and relaxed it. r²SCAN at 500 eV (PAW, Γ point, dipole correction) then relaxed it for up to 12 steps, towards 0.12 eV/Å. Atoms tagged 0 stayed where the potentials put them, and those tagged 2 moved as one body. The undoped stacks' and crystalline oxides' values were calculated beforehand in the DFT code, with the same PAW files. A threshold shift is the vacuum step of a blank, which is the same stack with a layer of HfO₂, less this stack's.", "check_against_measurements": "This method missed its check: for six elements, differences between mean shifts were 0.32 V off, where 0.25 was allowed and predicting no change gives 0.44. That supports a large change's direction, and not its size. The other quantities are unchecked. Measured with Sr alone, in other stacks: the most negative of five caps of unknown dose (Kirsch et al., Applied Physics Letters, 2008), whose shifts were 0.25 to 0.6 V in size (Sivasubramani et al., VLSI Symposium 2007).", "limits": "There is no silicon channel, gate metal or fixed charge, and the layer was put at the interface by hand. The potentials have no explicit long-range electrostatics. PET-MAD's energies favour large dipoles more than r²SCAN's do, so it probably exaggerates differences between layers. The slab's free faces can set its gap. The melt's height is fixed by an assumed volume for each oxide, which the added thickness mostly repeats.", "note": "This is one small glass. Its step scatters from glass to glass by 0.6 to 1.2 V, depending on the layer, so only the mean of many is a prediction. A state's shares are as the DFT code divides it among the atoms, and another division would give other shares.", "zero_of_the_shifts": "The blank only adds HfO₂ to HfO₂, which should shift nothing, yet its vacuum step lies 0.26 ± 0.05 V from that of the stack with no layer, for an unknown cause. So the zero of these shifts is unsure by about that much, and those from the blank were mostly more negative than the measured ones.", "threshold_shift_of_all_cells_V": {"mean": -0.465, "standard_error": 0.065, "cells": 127, "mean_from_the_stack_with_no_layer": -0.205}, "r2SCAN": {"vacuum_step_hafnia_less_silica_eV": -0.712, "slab_gap_eV": 3.837, "highest_filled_state_shares": {"O": 0.94, "Si": 0.03, "Hf": 0.0, "Ta": 0.02, "Sr": 0.01}, "lowest_empty_state_shares": {"O": 0.37, "Si": 0.0, "Hf": 0.06, "Ta": 0.57, "Sr": 0.0}, "threshold_shift_V": -0.711, "largest_force_left_eV_per_angstrom": 0.115, "dopants": {"Sr": {"effective_coordination_number": 5.3, "oxygen_bond_angstrom": 2.538, "share_of_its_oxygens_on_Si": 0.33, "share_of_its_oxygens_on_Hf": 0.33}, "Ta": {"effective_coordination_number": 4.82, "oxygen_bond_angstrom": 1.933, "share_of_its_oxygens_on_Si": 0.24, "share_of_its_oxygens_on_Hf": 0.33}}, "Si_O_Si_bridges": 45, "oxygens_on_one_Si": 6, "O_O_bonds": 0}, "structure_from_the_learned_potentials": {"cell_angstrom": [10.5, 10.5, 30.0], "elements": "O O Si O O O O O O Si Si O Si Si Si O O O Si O O O Si O O O Si Si O O Si O O O Si O Si O O Si O O O O O Si O Si O Si Si O O Si Si Si O O O O O Si O O O O Si Si O O O O Hf Hf O Hf O O Hf O Hf O O Hf Hf O Hf O Hf O O O O O O Hf O O O O O Hf O Hf O O Hf Hf O O Hf O O O O O O O O O Hf O O O O Hf O O Hf Hf Hf O O Hf O Hf Hf O O O O O Hf O O Ta O O O Ta O Sr O O Ta O O O O O O Ta Ta Ta O O Sr O O", "tags": "1000010001111101010001000001111010010001110111011001110010010001001010101112121211112221212222111111221111212121222121221211221211112222222211221111111111111111111111111", "positions_angstrom": [[5.467, 4.208, 10.445], [2.27, 1.735, 8.643], [4.449, 5.534, 6.445], [8.019, 7.15, 5.452], [8.524, 3.012, 6.677], [10.406, 5.428, 10.674], [5.318, 6.712, 5.704], [0.569, 9.319, 8.892], [6.514, 10.289, 7.943], [2.753, 0.725, 9.834], [2.912, 7.078, 12.554], [6.003, 8.542, 10.174], [0.053, 3.093, 12.769], [1.689, 0.537, 12.638], [6.81, 8.898, 8.76], [7.412, 4.386, 15.41], [5.598, 1.404, 6.08], [8.338, 9.086, 9.402], [6.651, 0.181, 6.344], [6.735, 7.722, 7.65], [9.37, 0.597, 8.096], [6.735, 1.414, 17.15], [8.494, 4.187, 7.789], [1.124, 5.967, 8.568], [9.398, 8.479, 7.143], [2.342, 7.92, 7.421], [1.857, 1.486, 7.055], [9.497, 4.131, 10.359], [4.056, 1.293, 10.525], [3.484, 5.575, 12.753], [7.792, 3.446, 14.122], [7.057, 4.287, 8.49], [3.892, 3.15, 12.342], [2.818, 5.676, 6.351], [5.484, 4.293, 8.834], [1.159, 1.745, 15.653], [4.62, 2.615, 6.577], [8.17, 0.663, 5.908], [8.886, 5.684, 7.373], [5.78, 7.838, 11.684], [1.242, 9.87, 13.64], [6.184, 6.279, 11.637], [1.88, 10.378, 6.823], [4.198, 8.003, 12.15], [9.997, 2.892, 11.256], [1.395, 5.827, 10.197], [4.791, 5.529, 8.04], [2.813, 4.267, 12.096], [6.749, 8.401, 12.864], [1.972, 9.331, 8.056], [1.638, 6.504, 7.101], [8.047, 4.602, 10.829], [0.47, 1.574, 13.13], [6.597, 4.735, 11.515], [9.27, 1.555, 6.773], [6.573, 7.714, 6.03], [1.91, 7.037, 11.208], [0.367, 1.914, 6.496], [4.869, 4.063, 5.845], [5.866, 1.319, 12.365], [4.868, 2.918, 8.179], [9.285, 6.987, 6.491], [3.149, 9.836, 9.048], [6.761, 3.968, 12.943], [9.59, 3.572, 8.818], [6.321, 9.27, 5.558], [4.373, 1.612, 12.098], [9.541, 9.507, 8.399], [1.615, 0.458, 11.003], [3.066, 2.214, 6.258], [2.42, 4.593, 10.53], [0.346, 6.641, 6.1], [4.912, 4.317, 20.375], [8.399, 4.141, 20.482], [10.189, 0.437, 20.84], [3.154, 0.719, 23.01], [6.582, 0.446, 20.887], [8.404, 9.811, 22.532], [4.899, 9.612, 20.423], [6.653, 7.406, 24.545], [10.019, 1.569, 19.113], [8.478, 7.839, 19.044], [9.981, 5.659, 20.631], [6.652, 1.676, 19.193], [10.154, 5.967, 23.022], [3.15, 4.592, 24.495], [8.408, 3.302, 24.118], [1.802, 5.006, 15.722], [4.906, 8.554, 24.116], [2.191, 7.315, 14.031], [1.406, 7.083, 22.729], [4.903, 1.837, 22.725], [4.905, 7.085, 22.727], [3.152, 9.843, 24.478], [1.502, 8.284, 18.849], [8.449, 9.417, 20.469], [9.912, 4.057, 16.408], [5.084, 2.998, 18.83], [10.17, 3.07, 20.691], [1.506, 5.725, 19.001], [10.153, 7.405, 24.544], [3.154, 5.966, 23.022], [3.177, 0.496, 20.861], [1.318, 4.29, 20.371], [8.361, 0.302, 19.056], [0.819, 3.157, 18.468], [6.653, 5.969, 23.019], [3.294, 1.764, 18.935], [10.158, 2.152, 24.538], [4.885, 5.679, 18.839], [8.404, 8.556, 24.117], [6.757, 5.685, 20.721], [8.409, 4.561, 22.539], [1.408, 1.836, 22.72], [1.4, 9.808, 22.531], [4.841, 0.469, 18.9], [6.656, 9.848, 24.488], [3.174, 8.454, 20.694], [4.91, 9.809, 22.532], [10.159, 4.595, 24.496], [1.492, 9.696, 20.391], [3.154, 2.149, 24.545], [6.648, 3.156, 20.769], [0.999, 8.884, 16.066], [4.9, 4.559, 22.539], [4.904, 3.302, 24.12], [3.033, 6.997, 16.998], [6.655, 4.595, 24.49], [3.196, 7.038, 19.212], [6.585, 7.041, 19.186], [10.395, 7.094, 19.127], [3.228, 5.703, 20.881], [8.403, 7.086, 22.727], [10.156, 0.717, 23.012], [6.654, 2.155, 24.541], [1.404, 8.552, 24.116], [6.654, 0.72, 23.013], [3.157, 7.403, 24.548], [10.154, 9.846, 24.487], [8.406, 1.836, 22.725], [1.466, 0.659, 18.895], [3.042, 3.199, 20.336], [1.407, 3.301, 24.118], [1.404, 4.557, 22.537], [9.184, 10.048, 14.548], [1.284, 3.365, 16.588], [8.384, 2.883, 18.898], [10.287, 8.445, 20.667], [10.389, 6.626, 16.941], [0.319, 10.446, 15.306], [4.937, 8.188, 18.877], [7.75, 0.178, 12.592], [3.225, 0.847, 13.004], [9.623, 0.678, 16.794], [8.738, 5.528, 16.355], [6.521, 10.1, 14.728], [7.595, 9.028, 16.602], [8.436, 6.884, 15.033], [6.647, 8.422, 20.697], [3.056, 2.934, 17.206], [7.686, 5.673, 17.884], [1.63, 6.998, 15.874], [6.956, 8.181, 14.964], [7.746, 0.399, 16.014], [7.792, 1.901, 14.555], [5.659, 7.097, 15.553], [4.941, 4.816, 16.529], [9.349, 3.744, 13.631], [1.392, 3.984, 12.858]]}, "structure_after_r2SCAN": {"cell_angstrom": [10.5, 10.5, 30.0], "elements": "O O Si O O O O O O Si Si O Si Si Si O O O Si O O O Si O O O Si Si O O Si O O O Si O Si O O Si O O O O O Si O Si O Si Si O O Si Si Si O O O O O Si O O O O Si Si O O O O Hf Hf O Hf O O Hf O Hf O O Hf Hf O Hf O Hf O O O O O O Hf O O O O O Hf O Hf O O Hf Hf O O Hf O O O O O O O O O Hf O O O O Hf O O Hf Hf Hf O O Hf O Hf Hf O O O O O Hf O O Ta O O O Ta O Sr O O Ta O O O O O O Ta Ta Ta O O Sr O O", "tags": "1000010001111101010001000001111010010001110111011001110010010001001010101112121211112221212222111111221111212121222121221211221211112222222211221111111111111111111111111", "positions_angstrom": [[5.471, 4.234, 10.446], [2.27, 1.735, 8.643], [4.449, 5.534, 6.445], [8.019, 7.15, 5.452], [8.524, 3.012, 6.677], [10.41, 5.456, 10.672], [5.318, 6.712, 5.704], [0.569, 9.319, 8.892], [6.514, 10.289, 7.943], [2.818, 0.749, 9.795], [3.002, 7.13, 12.395], [5.982, 8.58, 10.119], [0.137, 3.113, 12.71], [1.783, 0.559, 12.533], [6.81, 8.898, 8.76], [7.623, 4.468, 15.374], [5.598, 1.404, 6.08], [8.339, 9.085, 9.398], [6.651, 0.181, 6.344], [6.735, 7.722, 7.65], [9.37, 0.597, 8.096], [6.882, 1.684, 16.795], [8.494, 4.187, 7.789], [1.124, 5.967, 8.568], [9.398, 8.479, 7.143], [2.342, 7.92, 7.421], [1.857, 1.486, 7.055], [9.547, 4.123, 10.353], [4.125, 1.341, 10.455], [3.556, 5.624, 12.63], [7.89, 3.546, 14.043], [7.057, 4.287, 8.49], [3.944, 3.175, 12.323], [2.818, 5.676, 6.351], [5.484, 4.293, 8.834], [1.418, 1.843, 15.405], [4.62, 2.615, 6.577], [8.17, 0.663, 5.908], [8.886, 5.684, 7.373], [5.872, 7.865, 11.609], [1.313, 9.846, 13.425], [6.316, 6.323, 11.508], [1.88, 10.378, 6.823], [4.303, 8.035, 12.051], [10.174, 2.891, 11.174], [1.406, 5.822, 10.171], [4.791, 5.529, 8.04], [2.868, 4.29, 12.056], [6.898, 8.469, 12.706], [1.972, 9.331, 8.056], [1.638, 6.504, 7.101], [8.072, 4.462, 10.84], [0.536, 1.575, 13.074], [6.631, 4.754, 11.491], [9.27, 1.555, 6.773], [6.573, 7.714, 6.03], [1.989, 7.066, 11.074], [0.367, 1.914, 6.496], [4.869, 4.063, 5.845], [5.976, 1.423, 12.243], [4.868, 2.918, 8.179], [9.285, 6.987, 6.491], [3.149, 9.836, 9.048], [6.754, 4.105, 12.978], [9.59, 3.572, 8.818], [6.321, 9.27, 5.558], [4.465, 1.658, 12.022], [9.541, 9.507, 8.399], [1.659, 0.527, 10.923], [3.066, 2.214, 6.258], [2.407, 4.567, 10.502], [0.346, 6.641, 6.1], [5.191, 4.69, 19.978], [8.65, 4.58, 19.971], [10.446, 0.801, 20.437], [3.441, 1.09, 22.596], [6.866, 0.808, 20.485], [8.691, 10.181, 22.118], [5.181, 9.952, 20.027], [6.939, 7.776, 24.131], [10.277, 1.906, 18.733], [8.783, 8.209, 18.673], [10.308, 6.033, 20.32], [6.917, 2.038, 18.82], [10.44, 6.337, 22.608], [3.437, 4.963, 24.081], [8.694, 3.672, 23.704], [2.194, 5.226, 15.512], [5.192, 8.924, 23.702], [2.269, 7.459, 13.808], [1.692, 7.453, 22.315], [5.189, 2.208, 22.311], [5.191, 7.455, 22.313], [3.438, 10.214, 24.064], [1.765, 8.592, 18.49], [8.734, 9.773, 20.081], [10.246, 4.246, 15.962], [5.325, 3.332, 18.46], [10.415, 3.458, 20.227], [1.796, 6.047, 18.64], [10.439, 7.775, 24.13], [3.441, 6.336, 22.608], [3.451, 0.859, 20.454], [1.591, 4.627, 20.003], [8.614, 0.625, 18.644], [1.158, 3.453, 18.066], [6.94, 6.34, 22.605], [3.569, 2.065, 18.596], [10.444, 2.523, 24.124], [5.216, 6.015, 18.414], [8.691, 8.927, 23.702], [6.996, 6.086, 20.36], [8.696, 4.932, 22.125], [1.695, 2.207, 22.306], [1.686, 10.179, 22.117], [5.112, 0.795, 18.521], [6.943, 10.219, 24.074], [3.456, 8.819, 20.298], [5.196, 10.18, 22.118], [10.445, 4.965, 24.082], [1.766, 10.029, 19.994], [3.441, 2.52, 24.131], [6.953, 3.553, 20.331], [1.166, 9.072, 15.874], [5.186, 4.929, 22.125], [5.19, 3.672, 23.706], [3.326, 7.332, 16.67], [6.941, 4.966, 24.076], [3.494, 7.388, 18.831], [6.889, 7.418, 18.806], [10.66, 7.416, 18.812], [3.555, 6.073, 20.473], [8.689, 7.456, 22.313], [10.443, 1.088, 22.598], [6.941, 2.526, 24.127], [1.691, 8.923, 23.702], [6.941, 1.09, 22.599], [3.443, 7.773, 24.134], [10.44, 10.217, 24.073], [8.692, 2.207, 22.311], [1.722, 0.97, 18.504], [3.311, 3.561, 19.947], [1.693, 3.672, 23.704], [1.691, 4.928, 22.122], [9.29, 10.067, 14.392], [1.622, 3.522, 16.224], [8.653, 3.181, 18.464], [10.568, 8.807, 20.31], [10.646, 6.782, 16.67], [0.454, 10.583, 15.073], [5.221, 8.528, 18.497], [7.89, 0.276, 12.416], [3.324, 0.849, 12.898], [9.777, 0.926, 16.46], [9.03, 5.619, 16.195], [6.7, 10.209, 14.513], [7.633, 9.149, 16.481], [8.611, 6.978, 14.918], [6.931, 8.778, 20.293], [3.389, 3.077, 16.766], [8.302, 5.792, 17.945], [1.846, 7.2, 15.663], [7.146, 8.294, 14.784], [7.891, 0.518, 15.836], [7.947, 1.978, 14.341], [5.826, 7.212, 15.275], [4.99, 4.977, 16.174], [9.403, 3.846, 13.439], [1.478, 3.996, 12.875]]}, "run_times": ["melt and quench of 2 cells with the learned potential PET-MAD, 64 runs (169 atoms): 2,132 to 3,980 s each on 4 vCPUs (AMD EPYC, Intel Xeon).", "r²SCAN relaxation, 128 runs (169 atoms): 130 to 752 s each on 16 vCPUs (AMD EPYC, Intel Xeon).", "HSE06 single point, 4 runs (169 atoms): 419 to 652 s each on 16 vCPUs (AMD EPYC)."]}